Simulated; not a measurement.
{"formula": "KPb2InBr6", "space_group": "R3", "property": "electric field gradients and quadrupole couplings", "method": {"name": "r²SCAN+rVV10", "program": "dft", "known_error": "In our tests on 74 crystals, 83 quadrupole couplings of various elements lay typically 10% from the measured ones, and within 25% four times in five, though small ones can be far off."}, "notes": ["The gradients are for atoms at rest. Vzz is the tensor's principal value of largest size. A coupling is the size of eQVzz/h, for the isotope's tabulated quadrupole moment Q (Stone, IAEA, INDC(NDS)-0833, 2021). A site's number counts its element's sites in the structure's order.", "Spin–orbit coupling is left out, which can move the gradients at and beside Pb and In. In our tests it moved some heavy elements' by next to nothing, and Bi's in Bi₂Se₃ by over half.", "We haven't compared a gradient at Pb1 and Pb2 with measurement, so the known error doesn't cover it.", "The remaining notes are on the crystal's structure and ground state.", "Without spin–orbit coupling, the gap in r²SCAN+rVV10 of a halide of Tl or Pb is typically about 10% too narrow.", "With spin–orbit coupling a gap in r²SCAN+rVV10 is usually too narrow, so it needn't be nearer the real one than the gap without."], "values": {"sites": {"K": {"Vzz_1e21_V_per_m2": 0.83, "asymmetry": 0.0, "isotope": "39K", "quadrupole_coupling_size_MHz": 1.21, "highest_NQR_line_MHz": 0.604}, "Pb1": {"Vzz_1e21_V_per_m2": 3.08, "asymmetry": 0.0}, "Pb2": {"Vzz_1e21_V_per_m2": 1.34, "asymmetry": 0.0}, "In": {"Vzz_1e21_V_per_m2": 0.84, "asymmetry": 0.0, "isotope": "115In", "quadrupole_coupling_size_MHz": 15.8, "highest_NQR_line_MHz": 2.63}, "Br1": {"Vzz_1e21_V_per_m2": 14.1, "asymmetry": 0.14, "Vzz_axis": "at 19° to its shortest bond (to Pb)", "isotope": "79Br", "quadrupole_coupling_size_MHz": 105, "highest_NQR_line_MHz": 52.8}, "Br2": {"Vzz_1e21_V_per_m2": 17.0, "asymmetry": 0.29, "Vzz_axis": "at 17° to its shortest bond (to Pb)", "isotope": "79Br", "quadrupole_coupling_size_MHz": 127, "highest_NQR_line_MHz": 64.4}}}, "structure": {"cell": {"a": 8.115, "c": 19.519}, "sites": [["K", "3a", 0, 0, 0], ["Pb", "3a", 0, 0, 0.2189], ["Pb", "3a", 0, 0, 0.7176], ["In", "3a", 0, 0, 0.499], ["Br", "9b", 0.066, 0.3657, 0.2865], ["Br", "9b", 0.0735, 0.7169, 0.7909]], "relaxed_in": "r²SCAN+rVV10", "starting_structure": "a calculated one from the Alexandria database"}, "ground_state": {"method": "r²SCAN+rVV10", "program": "dft", "energy_above_hull_meV_per_atom": 60, "magnetic_order": "none"}, "notes_on_the_results": {"notes": ["By Löwdin's projections, Br1's p orbital along the axis of Vzz holds 1.71 electrons, and the two across it 1.88 each on average; Br2's p orbital along the axis of Vzz holds 1.69 electrons, and the two across it 1.88 each on average. These counts move charge from anions to cations, so they compare only between sites with like neighbours, and to about 0.03 electron. In our tests an imbalance of under 0.2 electron followed the gradient poorly."]}, "run_times": {"this_property": ["r²SCAN+rVV10 single point with electric field gradients (10 atoms, 5×5×5 k-mesh): 40 s on 4 vCPUs (Intel Xeon).", "r²SCAN+rVV10 single point (10 atoms, 5×5×5 k-mesh): 50 s on 4 vCPUs (Intel Xeon).", "Together these used 6.0 vCPU-minutes."]}}